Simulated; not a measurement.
{"title": "C in place of Si, by its depth in Br-covered Si(001)-2×1", "sort": "surface segregation", "process": "epitaxy on Si from the vapour, or its doping, pretreatment or contamination", "equation": "C (deep) + Si (shallow) → C (shallow) + Si (deep)", "surface": "Br-covered Si(001)-2×1: rows of dimers, eight to a cell. Each dangling bond bears Br.", "series": [{"series": "surface segregation, as the cover changes (dopant: C; crystal: Si; face: (001)-2×1)", "what_changes": "the cover", "here": "Br"}, {"series": "surface segregation, as the dopant changes (crystal: Si; face: (001)-2×1; cover: Br)", "what_changes": "the dopant", "here": "C"}], "method": {"slab": "The slab has 14 atomic layers, and was built at the bulk's r²SCAN+rVV10 lattice constants. Its lowest two layers are held, as is the underside's ending of H. The top's reconstruction and cover were chosen, and weren't tested against others. The dopant was relaxed from the lattice's sites. No other form, such as an interstitial, was searched for. For this record DFT relaxed all but the 64 held atoms of the slab's 272 (Si₂₂₃CH₃₂Br₁₆), in a periodic cell of 15.37 by 15.37 Å at 90° (2.36 nm²) that is 32.5 Å high.", "dft": "Plane-wave PAW DFT in our DFT code, with a cutoff of 510 eV (around which the plane waves fade out), the single k-point (0.25, 0.25), Gaussian smearing of 0.02 eV and a dipole correction. Structures were converged on r²SCAN+rVV10's own forces, to 0.03 eV/Å unless a doubt says otherwise, by our optimiser, in which a learned potential only chooses the next point. Each energy is then a single point with a search for lower electronic states, magnetic ones included. The values in HSE06-D3(BJ), rev-vdW-DF2, RPBE and ωB97M-V are such single points on r²SCAN+rVV10's structures, and not those methods' own minima or saddles. RPBE has no dispersion term, so can put a state that dispersion binds, as it does a large adsorbed molecule, far too high.", "search": "Each slab was relaxed by DFT from the built lattice, with no search for rebuilt forms, so a lower form may exist."}, "known_errors": ["This sort of step missed our check against measurements. Against 6 measured segregation enthalpies on Si(001) and Ge(001), r²SCAN+rVV10 was off by 0.29 eV on average (53% of their mean size), and too low in 4. On the same structures the error was 0.30 eV (53%) in HSE06-D3(BJ), 0.26 eV (47%) in rev-vdW-DF2, 0.28 eV (51%) in RPBE. Of 9 differences over 0.3 eV between those cases, r²SCAN+rVV10 had the right sign in 8, and was off by 0.39 eV (72%) on average. The references are all one laboratory's, from growth that may not have reached equilibrium, and no compound was checked.", "On our structures, mostly of non-metals, VASP's single points repeated 133 of r²SCAN+rVV10's barriers to 0.008 eV on average (1% of their mean size), and 159 reaction energies to 0.012 eV (1%). A finer k-mesh moved such values by under 0.01 eV on average (under 1%), and by 0.17 eV at most.", "Segregation energies can depend more on the k-mesh than that average, where the dopant gives a carrier. A dopant can also give its carrier to the surface's own states, and its energy then needn't have levelled off by the deep reference's layer.", "Energies are electronic ones, extrapolated to no smearing, with no zero-point, thermal or entropy terms and no spin–orbit coupling. They hold for this slab and coverage, and the slab's size wasn't varied for this case."], "values": [{"quantity": "segregation energy to the top atomic layer", "definition": "The neutral slab's energy with the C atom there, less that with it in the ninth atomic layer, so it's negative where the shallower site is favoured. There is one C atom to 236 Å² of the face, so neither state is the dilute bulk's. In a covered site the C atom starts bonded to that site's Br.", "eV": {"r²SCAN+rVV10": 0.62, "HSE06-D3(BJ)": 0.61, "rev-vdW-DF2": 0.57, "RPBE": 0.57, "ωB97M-V": 0.69}, "agreement": "The slab's 4 methods with dispersion agree on the sign, and span 0.12 eV, or 19% of r²SCAN+rVV10's value. RPBE, without dispersion, has the same sign as r²SCAN+rVV10."}, {"quantity": "segregation energy to the second atomic layer", "definition": "As for the value before, at this site.", "eV": {"r²SCAN+rVV10": -0.47, "HSE06-D3(BJ)": -0.47, "rev-vdW-DF2": -0.44, "RPBE": -0.43, "ωB97M-V": -0.48}, "agreement": "The slab's 4 methods with dispersion agree on the sign, and span 0.04 eV, or 9% of r²SCAN+rVV10's value. RPBE, without dispersion, has the same sign as r²SCAN+rVV10."}, {"quantity": "segregation energy to the third atomic layer (between the dimer rows)", "definition": "As for the value before, at this site.", "eV": {"r²SCAN+rVV10": 0.44, "HSE06-D3(BJ)": 0.45, "rev-vdW-DF2": 0.39, "RPBE": 0.39, "ωB97M-V": 0.48}, "agreement": "The slab's 4 methods with dispersion agree on the sign, and span 0.09 eV, or 20% of r²SCAN+rVV10's value. RPBE, without dispersion, has the same sign as r²SCAN+rVV10."}, {"quantity": "segregation energy to the third atomic layer (under a dimer row)", "definition": "As for the value before, at this site.", "eV": {"r²SCAN+rVV10": -0.43, "HSE06-D3(BJ)": -0.46, "rev-vdW-DF2": -0.39, "RPBE": -0.39, "ωB97M-V": -0.46}, "agreement": "The slab's 4 methods with dispersion agree on the sign, and span 0.07 eV, or 16% of r²SCAN+rVV10's value. RPBE, without dispersion, has the same sign as r²SCAN+rVV10."}, {"quantity": "segregation energy to the fourth atomic layer (between the dimer rows)", "definition": "As for the value before, at this site.", "eV": {"r²SCAN+rVV10": 0.28, "HSE06-D3(BJ)": 0.3, "rev-vdW-DF2": 0.25, "RPBE": 0.25, "ωB97M-V": 0.31}, "agreement": "The slab's 4 methods with dispersion agree on the sign, and span 0.06 eV, or 21% of r²SCAN+rVV10's value. RPBE, without dispersion, has the same sign as r²SCAN+rVV10."}, {"quantity": "segregation energy to the fourth atomic layer (under a dimer row)", "definition": "As for the value before, at this site.", "eV": {"r²SCAN+rVV10": -0.41, "HSE06-D3(BJ)": -0.42, "rev-vdW-DF2": -0.38, "RPBE": -0.38, "ωB97M-V": -0.43}, "agreement": "The slab's 4 methods with dispersion agree on the sign, and span 0.05 eV, or 12% of r²SCAN+rVV10's value. RPBE, without dispersion, has the same sign as r²SCAN+rVV10."}, {"quantity": "segregation energy to the sixth atomic layer", "definition": "As for the value before, at this site.", "eV": {"r²SCAN+rVV10": -0.03, "HSE06-D3(BJ)": -0.03, "rev-vdW-DF2": -0.03, "RPBE": -0.03, "ωB97M-V": -0.03}, "agreement": "The slab's 4 methods with dispersion agree on the sign, and span 0.00 eV."}], "states": {"about": "All of these are r²SCAN+rVV10's, unless a key names another method. An atom's number is its place in the cell, and a bonded neighbour is any atom within about 1.3 times the sum of the covalent radii, which at a saddle can be a mere contact. Bader's charges are left out where their basins were doubtful, and on a slab with covalent bonds between like atoms, where their signs can mislead. Löwdin's are on another scale, and are too positive by the electrons that their orbitals miss, as their mean shows. A slab's gap and edges are those of the whole thin slab at its k-points, surface states and underside included, so they aren't the material's own. Those points omit Γ, so they can overstate even the slab's gap, and serve only to compare states. The dipole is the whole cell's, and is positive where its positive end is on top.", "each": [{"state": "C in the top atomic layer", "formula": "Si₂₂₃CH₃₂Br₁₆", "forms_relaxed_by_dft": 1, "bonded_neighbours_Å": {"C11": "Si23 1.95, Si27 1.95, Si12 2.01, Br271 2.00"}, "loewdin_charges_e": {"C11": -0.65, "mean of all atoms": 0.04}, "gap_eV": {"r²SCAN+rVV10": 1.3, "HSE06-D3(BJ)": 1.73}, "band_edges_from_the_vacuum_eV": {"r²SCAN+rVV10": {"highest_filled": -5.83, "lowest_empty": -4.52}, "HSE06-D3(BJ)": {"highest_filled": -6.12, "lowest_empty": -4.39}}, "dipole_e_Å": -0.87, "positions_Å": "C11 8.40 7.69 24.04; Si12 10.38 7.69 24.34; Si23 7.89 5.99 23.22; Si27 7.89 9.38 23.22; Br271 7.28 7.69 25.71"}, {"state": "C in the second atomic layer", "formula": "Si₂₂₃CH₃₂Br₁₆", "forms_relaxed_by_dft": 1, "bonded_neighbours_Å": {"C23": "Si7 1.97, Si11 1.97, Si39 1.99, Si38 2.01"}, "loewdin_charges_e": {"C23": -0.83, "mean of all atoms": 0.04}, "gap_eV": {"r²SCAN+rVV10": 1.31, "HSE06-D3(BJ)": 1.73}, "band_edges_from_the_vacuum_eV": {"r²SCAN+rVV10": {"highest_filled": -5.83, "lowest_empty": -4.53}, "HSE06-D3(BJ)": {"highest_filled": -6.13, "lowest_empty": -4.4}}, "dipole_e_Å": -0.89, "positions_Å": "Si7 8.27 4.14 24.10; Si11 8.27 7.40 24.10; C23 7.87 5.77 23.08; Si38 6.09 5.77 22.16; Si39 9.44 5.77 21.85"}, {"state": "C in the third atomic layer (between the dimer rows)", "formula": "Si₂₂₃CH₃₂Br₁₆", "forms_relaxed_by_dft": 1, "bonded_neighbours_Å": {"C38": "Si54 2.02, Si58 2.02, Si22 2.03, Si23 2.03"}, "loewdin_charges_e": {"C38": -0.75, "mean of all atoms": 0.04}, "gap_eV": {"r²SCAN+rVV10": 1.29, "HSE06-D3(BJ)": 1.72}, "band_edges_from_the_vacuum_eV": {"r²SCAN+rVV10": {"highest_filled": -5.83, "lowest_empty": -4.54}, "HSE06-D3(BJ)": {"highest_filled": -6.13, "lowest_empty": -4.41}}, "dipole_e_Å": -0.89, "positions_Å": "Si22 4.04 5.77 23.01; Si23 7.50 5.77 23.01; C38 5.77 5.77 21.94; Si54 5.77 4.10 20.79; Si58 5.77 7.43 20.79"}, {"state": "C in the third atomic layer (under a dimer row)", "formula": "Si₂₂₃CH₃₂Br₁₆", "forms_relaxed_by_dft": 1, "bonded_neighbours_Å": {"C39": "Si59 1.98, Si55 1.98, Si23 2.00, Si24 2.00"}, "loewdin_charges_e": {"C39": -0.8, "mean of all atoms": 0.04}, "gap_eV": {"r²SCAN+rVV10": 1.29, "HSE06-D3(BJ)": 1.73}, "band_edges_from_the_vacuum_eV": {"r²SCAN+rVV10": {"highest_filled": -5.82, "lowest_empty": -4.53}, "HSE06-D3(BJ)": {"highest_filled": -6.11, "lowest_empty": -4.39}}, "dipole_e_Å": -0.87, "positions_Å": "Si23 8.05 5.77 22.97; Si24 11.17 5.77 22.97; C39 9.61 5.77 21.72; Si55 9.61 4.13 20.61; Si59 9.61 7.40 20.61"}, {"state": "C in the fourth atomic layer (between the dimer rows)", "formula": "Si₂₂₃CH₃₂Br₁₆", "forms_relaxed_by_dft": 1, "bonded_neighbours_Å": {"C58": "Si75 2.02, Si74 2.02, Si38 2.03, Si42 2.03"}, "loewdin_charges_e": {"C58": -0.76, "mean of all atoms": 0.04}, "gap_eV": {"r²SCAN+rVV10": 1.3, "HSE06-D3(BJ)": 1.72}, "band_edges_from_the_vacuum_eV": {"r²SCAN+rVV10": {"highest_filled": -5.83, "lowest_empty": -4.53}, "HSE06-D3(BJ)": {"highest_filled": -6.13, "lowest_empty": -4.4}}, "dipole_e_Å": -0.89, "positions_Å": "Si38 5.77 6.05 21.77; Si42 5.77 9.33 21.77; C58 5.77 7.69 20.58; Si74 4.15 7.69 19.36; Si75 7.38 7.69 19.36"}, {"state": "C in the fourth atomic layer (under a dimer row)", "formula": "Si₂₂₃CH₃₂Br₁₆", "forms_relaxed_by_dft": 1, "bonded_neighbours_Å": {"C59": "Si39 1.98, Si43 1.98, Si76 1.99, Si75 1.99"}, "loewdin_charges_e": {"C59": -0.79, "mean of all atoms": 0.04}, "gap_eV": {"r²SCAN+rVV10": 1.3, "HSE06-D3(BJ)": 1.72}, "band_edges_from_the_vacuum_eV": {"r²SCAN+rVV10": {"highest_filled": -5.82, "lowest_empty": -4.52}, "HSE06-D3(BJ)": {"highest_filled": -6.11, "lowest_empty": -4.39}}, "dipole_e_Å": -0.88, "positions_Å": "Si39 9.61 6.05 21.55; Si43 9.61 9.32 21.55; C59 9.61 7.69 20.42; Si75 7.93 7.69 19.35; Si76 11.29 7.69 19.35"}, {"state": "C in the sixth atomic layer", "formula": "Si₂₂₃CH₃₂Br₁₆", "forms_relaxed_by_dft": 1, "bonded_neighbours_Å": {"C87": "Si102 2.00, Si75 2.01, Si71 2.01, Si103 2.02"}, "loewdin_charges_e": {"C87": -0.77, "mean of all atoms": 0.04}, "gap_eV": {"r²SCAN+rVV10": 1.29, "HSE06-D3(BJ)": 1.71}, "band_edges_from_the_vacuum_eV": {"r²SCAN+rVV10": {"highest_filled": -5.81, "lowest_empty": -4.52}, "HSE06-D3(BJ)": {"highest_filled": -6.11, "lowest_empty": -4.39}}, "dipole_e_Å": -0.88, "positions_Å": "Si71 7.65 4.12 18.96; Si75 7.65 7.41 18.96; C87 7.66 5.77 17.80; Si102 6.04 5.77 16.63; Si103 9.33 5.77 16.67"}, {"state": "C in the ninth atomic layer", "formula": "Si₂₂₃CH₃₂Br₁₆", "forms_relaxed_by_dft": 1, "bonded_neighbours_Å": {"C139": "Si122 2.01, Si151 2.01, Si155 2.01, Si123 2.02"}, "loewdin_charges_e": {"C139": -0.77, "mean of all atoms": 0.04}, "gap_eV": {"r²SCAN+rVV10": 1.29, "HSE06-D3(BJ)": 1.71}, "band_edges_from_the_vacuum_eV": {"r²SCAN+rVV10": {"highest_filled": -5.81, "lowest_empty": -4.53}, "HSE06-D3(BJ)": {"highest_filled": -6.11, "lowest_empty": -4.4}}, "dipole_e_Å": -0.88, "positions_Å": "Si122 6.05 7.69 14.86; Si123 9.33 7.69 14.89; C139 7.69 7.69 13.72; Si151 7.69 6.04 12.56; Si155 7.69 9.34 12.56"}]}, "run_times": ["r²SCAN+rVV10 relaxation in our DFT code, with the learned potential PET-MAD choosing the steps, 8 runs (272 atoms): 162 to 857 s each on 16 vCPUs (AMD EPYC, Intel Xeon).", "r²SCAN+rVV10 single point in our DFT code, with a search for lower electronic states, 8 runs (272 atoms): 257 to 821 s each on 16 vCPUs (AMD EPYC, Intel Xeon, Intel Xeon 6975P-C).", "rev-vdW-DF2 single point in our DFT code, with a search for lower electronic states, 8 runs (272 atoms): 173 to 345 s each on 16 vCPUs (AMD EPYC, Intel Xeon).", "RPBE single point in our DFT code, with a search for lower electronic states, 8 runs (272 atoms): 130 to 324 s each on 16 vCPUs (AMD EPYC, Intel Xeon).", "a run of our DFT code that needed more memory, 12 runs (272 atoms): 383 to 2,527 s each on 16 vCPUs (AMD EPYC, Intel Xeon).", "HSE06-D3(BJ) single point in our DFT code, with a search for lower electronic states, 8 runs (272 atoms): 39 to 43 s each on one H100.", "ωB97M-V single point in our DFT code, with a search for lower electronic states, 8 runs (272 atoms): 159 to 173 s each on one H100."]}